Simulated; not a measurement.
{"formula": "Mg3RhIn2", "space_group": "Cmmm", "property": "optical response and colour of a metal", "method": {"name": "r²SCAN", "program": "dft", "known_error": "In our tests on 21 metals, its reflectance near 633 nm missed the measured one by 4 percentage points in the median, but by 19 to 28 in copper, TiN and AuAl₂, and in an earlier test by 38 in VN."}, "notes": ["The spectrum is that of independent particles, without local fields or spin–orbit coupling. The free electrons' damping isn't calculated, but taken as 0.1 eV. The transitions between bands are smeared by 0.1 eV, and their lifetimes, which would smooth peaks and dips, are left out.", "A reflectance is a flat surface's at normal incidence, and the colour is that of its mirror reflection in daylight. They and ε are means over polarisations. The film is free-standing and has that mean ε, and the sunlight is AM1.5G. The sphere is far smaller than the wavelength, and a value for a range is a mean over photon energy. The dip is the lowest clear local minimum from 390 to 750 nm, and its place is only rough.", "The lowest plasmon is taken as the first energy at which ε₁ rises through zero with an ε₂ under 2, or under 5 if that zero is sharp. The strongest peak of energy loss can lie far higher. Over 8 eV ε₁ often grazes zero, so the plasmon can be many eV wide, and another zero could have counted. Its energy hasn't been tested against measurement."], "values": {"unscreened_plasma_energy_of_free_electrons_eV": 5.85, "least_unscreened_plasma_energy_over_polarisations_eV": 5.43, "polarisation_of_plasmon_and_onset": "along b", "lowest_plasmon_eV": 12.8, "interband_onset_eV": null, "reflectance_percent": {"450 nm": 65, "550 nm": 68, "633 nm": 75, "650 nm": 76}, "permittivity_at_633_nm": {"ε1": -17, "ε2": 15}, "dip_in_reflectance": {"wavelength_nm": 480, "reflectance_percent": 63}, "interband_ε2": {"0.5 eV": 114, "0.75 eV": 77, "1 eV": 44, "1.25 eV": 30, "1.5 eV": 25, "2 eV": 14, "3 eV": 11, "5 eV": 3.5}, "plasmonic_quality_−ε1/ε2_at_633_nm": 1.1, "colour_CIELAB": {"L*": 86, "a*": 4, "b*": 4, "C*": 5}, "sunlight_absorbed_by_an_opaque_piece_percent": 24, "daylight_through_a_10_nm_film_percent": 26, "width_of_hyperbolic_range_eV": 0.0, "absorption_of_a_small_sphere_in_water_um2_per_um3": {"400 to 700 nm": 15, "700 to 1350 nm": 2.6}, "mean_interband_ε2_from_800_to_2500_nm": 53}, "structure": {"cell": {"a": 4.343, "b": 13.082, "c": 8.285}, "sites": [["Mg", "4k", 0, 0, 0.237], ["Mg", "8n", 0, 0.3224, 0.2012], ["Rh", "4i", 0, 0.1527, 0], ["In", "2b", 0.5, 0, 0], ["In", "2c", 0.5, 0, 0.5], ["In", "4j", 0, 0.1691, 0.5]], "relaxed_in": "r²SCAN", "starting_structure": "a calculated one from the Alexandria database"}, "ground_state": {"method": "r²SCAN", "program": "dft", "energy_above_hull_meV_per_atom": 56, "magnetic_order": "none"}, "notes_on_the_results": {"notes": ["The free electrons' plasma energy is 5.85 eV (6.0 along a, 6.1 along b and 5.4 along c). The plasmon is given for light polarised along b, where the crystal conducts best. With the transitions between bands, the lowest plasmon lies at 12.80 eV, where that polarisation's ε₁ rises through zero and ε₂, with the free electrons' part, is 0.44.", "For light polarised along b, the ε₂ of the transitions between bands is already over 1 at 0.3 eV, the lowest energy that is looked at, so no onset is given. A clear window, in which it stays under 1 just above the plasmon, is looked for only where the plasmon lies under 5 eV.", "At 633 nm, depending on the polarisation, it reflects 74% along a, 78% along b and 74% along c, a contrast of 4 points.", "The absorption of a small sphere of it in water has no strong, clear peak between 0.5 and 5 eV, but rises to 141 μm² per μm³ by 5 eV. The sphere's plasmon needs ε₁ near −3.5 and a small ε₂.", "The remaining notes are on the crystal's structure and ground state.", "The crystal's relaxation began in space group P2/m with 12 atoms in the primitive cell, and ended within 0.03 Å of the higher symmetry of space group Cmmm."]}, "run_times": {"this_property": ["r²SCAN single point with independent-particle optics (12 atoms, 240 k-points, 60-point k-mesh for the optics, 153 bands, k·p interpolation between the k-points): 2.1 min on 4 vCPUs (AMD EPYC)."]}}